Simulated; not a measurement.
{"formula": "Ce2PuO4Te", "space_group": "P4/mmm", "property": "optical response and colour of a metal", "method": {"name": "r²SCAN+U (U = 1 eV on Ce and 1 eV on Pu)", "program": "dft", "known_error": "In our tests on 21 metals, its reflectance near 633 nm missed the measured one by 4 percentage points in the median, but by 19 to 28 in copper, TiN and AuAl₂, and in an earlier test by 38 in VN."}, "notes": ["The spectrum is that of independent particles, without local fields or spin–orbit coupling. The free electrons' damping isn't calculated, but taken as 0.1 eV. The transitions between bands are smeared by 0.1 eV, and their lifetimes, which would smooth peaks and dips, are left out.", "A reflectance is a flat surface's at normal incidence, and the colour is that of its mirror reflection in daylight. They and ε are means over polarisations. The film is free-standing and has that mean ε, and the sunlight is AM1.5G. The sphere is far smaller than the wavelength, and a value for a range is a mean over photon energy.", "The lowest plasmon is taken as the first energy at which ε₁ rises through zero with an ε₂ under 2, or under 5 if that zero is sharp. The strongest peak of energy loss can lie far higher.", "The remaining notes are on the crystal's structure and ground state.", "r²SCAN+U can choose the wrong magnetic order, or give one to a crystal that really has none."], "caution": "The crystal's structure or ground state is in some doubt; see the notes after the results.", "values": {"unscreened_plasma_energy_of_free_electrons_eV": 0.39, "polarisation_of_plasmon_and_onset": "along c", "lowest_plasmon_eV": 0.57, "interband_onset_eV": null, "width_of_clear_window_above_plasmon_eV": 1.54, "reflectance_percent": {"450 nm": 22, "550 nm": 24, "633 nm": 23, "650 nm": 22}, "permittivity_at_633_nm": {"ε1": 7.8, "ε2": 0.99}, "interband_ε2": {"0.5 eV": 1.4, "0.75 eV": 0.3, "1 eV": 0.29, "1.25 eV": 0.27, "1.5 eV": 0.42, "2 eV": 1.1, "3 eV": 3.2, "5 eV": 5.9}, "colour_CIELAB": {"L*": 56, "a*": -2, "b*": 2, "C*": 2}, "sunlight_absorbed_by_an_opaque_piece_percent": 78, "daylight_through_a_10_nm_film_percent": 72, "width_of_hyperbolic_range_eV": null, "absorption_of_a_small_sphere_in_water_um2_per_um3": {"400 to 700 nm": 4.9, "700 to 1350 nm": 0.64}, "mean_interband_ε2_from_800_to_2500_nm": 0.35}, "structure": {"cell": {"a": 3.979, "c": 9.238}, "sites": [["Ce", "2g", 0, 0, 0.2736], ["Pu", "1c", 0.5, 0.5, 0], ["O", "4i", 0, 0.5, 0.1461], ["Te", "1d", 0.5, 0.5, 0.5]], "relaxed_in": "r²SCAN+U (U = 1 eV on Ce and 1 eV on Pu)", "starting_structure": "a calculated one from the Alexandria database"}, "ground_state": {"method": "r²SCAN+U", "program": "dft", "energy_above_hull_meV_per_atom": 15, "magnetic_order": "ferromagnetic", "kind_of_order_is_decided_in_this_method": false}, "notes_on_the_results": {"notes": ["The free electrons' plasma energy is 0.39 eV (0.3 across c and 0.5 along c). The plasmon is given for light polarised along c, where the crystal conducts best. With the transitions between bands, the lowest plasmon lies at 0.57 eV, where that polarisation's ε₁ rises through zero and ε₂, with the free electrons' part, is 0.36. By axis, the lowest plasmons are: none under 8 eV (a zero at 0.45 eV is too damped) across c and 0.57 eV along c.", "Up to 8 eV, the mean ε₂ of the transitions between bands has a local peak of 8.5 at 6.3 eV. For light polarised along c, the ε₂ of the transitions between bands is already over 1 at 0.3 eV, the lowest energy that is looked at, so no onset is given. But it falls under 1 higher up. Counting only energies below 5 eV, it stays there longest from 0.48 eV, and that stretch ends at 2.11 eV. It stays under 1 from the plasmon up to 2.11 eV, which is a clear window of 1.54 eV.", "At 633 nm, depending on the polarisation, it reflects 24% across c and 20% along c, a contrast of 5 points by the unrounded values.", "Between 0.5 and 5 eV, a small sphere of it in water absorbs with its most prominent peak at 0.61 eV, where its cross-section for each volume is 47 μm² per μm³ and ε is −3.3 + 0.35i for the polarisation that absorbs most. The sphere's plasmon needs ε₁ near −3.5 and a small ε₂.", "From 0.37 eV to 0.70 eV the crystal is hyperbolic: ε₁ is negative for one polarisation and positive for another, and in both larger in size than ε₂. The loss matters least at 0.60 eV, where ε is 3.9 + 0.53i across c and 0.96 + 0.33i along c. Its lower end is set by the negative ε₁, and just beyond it ε is −28 + 29i at 40° from c. Its upper end is set by the negative ε₁, and just beyond it ε is 0.02 + 0.22i at 42° from c.", "These are the figures of the magnetic order that is given, and can change much with that order. The plasma energy and colour can be far off if the moments are false. Correlation, which makes the electrons of a narrow f band heavier, is left out, so the real plasma energies are probably lower. Its magnetic order, with its orbitals, has less symmetry than the structure, and so adds to any difference between polarisations. Domains, or warmth, would average that part out. r²SCAN+U misplaces the f levels of Ce and Pu, so the transitions from or to them are unreliable.", "The order of its spins splits polarisations that the structure makes alike, so its contrast between polarisations and any hyperbolic range may owe something to that order, and aren't given as values.", "The remaining notes are on the crystal's structure and ground state.", "The ground state's moments on plutonium are the spins alone, without the orbital moments that spin–orbit coupling brings. The real moments on plutonium, and their order, may be quite different, or they may vanish.", "The magnetic order is undecided, since the lowest states are too close to rank with confidence.", "An order of the f orbitals strains the crystal by up to 0.4% and shifts atoms by up to 0.02 Å, which is averaged out in the structure that is given.", "The crystal comes out as a metal with its U, which suits insulators: a U favours moments, and an order of charges or orbitals that would open a gap can be missed."]}, "run_times": {"this_property": ["r²SCAN+U single point with independent-particle optics (8 atoms, 768 k-points, 80 empty bands, k·p interpolation between the k-points, spin-polarised): 53 min on 16 vCPUs (Intel Xeon)."]}}